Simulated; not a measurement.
{"formula": "V3Ni5Sb5", "space_group": "C2", "property": "Bader charges", "method": {"name": "r²SCAN, with Bader's analysis of the density", "program": "our DFT code", "known_error": "In our tests on over 100 crystals, our DFT code's and VASP's mean charges of an element differed by 0.01 e in the median, and by about 0.3 e at most, in perchlorates, where our DFT code's match a calculation with all the electrons."}, "notes": ["Sites are numbered by element in the order of the structure's list, and are given only where an element's atoms differ by 0.05 e or more.", "A Bader charge is not an oxidation state: in a salt it's usually smaller, and in an alloy it also counts how the atoms share the space.", "Our own script averages the atoms' charges, and gives any maximum of the density on a bond between two like atoms of a non-metal or metalloid to those atoms.", "The values leave out spin–orbit coupling."], "caution": "The crystal's structure or ground state is in some doubt; see the notes after the results.", "values": {"mean_charges_e": {"V": 1.12, "Ni": -0.62, "Sb": -0.05}, "charges_of_unlike_sites_e": {"Ni1": -0.57, "Ni2": -0.71, "Ni3": -0.56}, "mean_basin_volumes_Å3": {"V": 11.0, "Ni": 15.4, "Sb": 25.3}}, "structure": {"cell": {"a": 12.741, "b": 5.799, "c": 9.057, "beta": 134.96}, "sites": [["V", "2a", 0, 0, 0], ["V", "4c", 0.1971, 0.9885, 0.7966], ["Ni", "2b", 0, 0.1976, 0.5], ["Ni", "4c", 0.1099, 0.7602, 0.9169], ["Ni", "4c", 0.196, 0.238, 0.2751], ["Sb", "2a", 0, 0.5033, 0], ["Sb", "4c", 0.1146, 0.9821, 0.405], ["Sb", "4c", 0.1763, 0.4878, 0.7775]], "relaxed_in": "r²SCAN", "starting_structure": "a calculated one from the Open Quantum Materials Database"}, "ground_state": {"method": "r²SCAN", "program": "our DFT code", "energy_above_hull_meV_per_atom": 0, "magnetic_order": "none"}, "notes_on_the_results": {"notes": ["The remaining notes are on the crystal's structure and ground state.", "Without spin–orbit coupling, a narrow gap in r²SCAN of a compound of Sb, Te, Hg or Tl can be too wide as well as too narrow."]}, "run_times": {"this_property": ["Our DFT code, r²SCAN single point with Bader charges (13 atoms, 160 k-points): 73 s on 4 vCPUs (AMD EPYC)."]}}